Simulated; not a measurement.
{"formula": "CaRu2GeP", "space_group": "I4mm", "property": "surface energy and work function", "of": {"face": "(1 0 3)", "terminations": ["Ru, with P at 0.49 Å beneath it as cut", "Ru, with Ge at 0.28 Å beneath it as cut"]}, "method": {"name": "r²SCAN on a slab", "program": "dft", "known_error": "In our r²SCAN tests, work functions were 0.2 eV too low on average and up to 0.7 (37 faces of 16 crystals), and five elements' mean surface energies within 21% of measurement; compounds' are untested."}, "notes": ["The surface stress is rough: in our test on one face of a metal, it went from 0.8 to 1.9 N/m with the mesh and the thickness.", "The cut breaks 18.3 Ca–Ru (3.17 to 3.28 Å), 6.1 Ca–Ge (3.19 Å), 6.1 Ca–P (3.24 Å), 6.1 Ru–Ru (2.93 Å), 3.0 Ge–P (2.64 Å), 3.0 Ru–Ge (2.44 Å) and 3.0 Ru–P (2.31 Å) bonds per nm², for the two new faces together.", "The slab's two sides differ, so its energy and stress are their means, and any pair of numbers is in the order of the terminations.", "The slab is bare and stoichiometric. A learned potential (PET-OMat) chose its cut and starting positions, from which r²SCAN relaxed it, with its middle held. A reconstruction may have been missed, and no other thickness was tried."], "structure": {"cell": {"a": 4.141, "c": 9.885}, "sites": [["Ca", "2a", 0, 0, 0], ["Ru", "4b", 0, 0.5, 0.2431], ["Ge", "2a", 0, 0, 0.3731], ["P", "2a", 0, 0, 0.6397]], "relaxed_in": "r²SCAN", "starting_structure": "a calculated one from the Open Quantum Materials Database", "slab": {"atoms": 30, "thickness_A": 15.5, "surface_cell": {"a": 4.14, "b": 8.2, "gamma": 104.6}}}, "values": {"mean_surface_energy_J_per_m2": 1.35, "work_function_eV": [3.93, 4.05], "mean_tensile_surface_stress_averaged_over_directions_N_per_m": 1.0, "outer_atoms_move_out_from_slab_middle_A": [{"Ru": -0.16}, {"Ru": -0.16}]}, "ground_state": {"method": "r²SCAN", "program": "dft", "energy_above_hull_meV_per_atom": 0, "magnetic_order": "none"}, "run_times": {"this_property": ["The learned potential PET-OMat, first guess at the structure, which DFT may not use (5 atoms): 12 s on 4 vCPUs (AMD EPYC).", "The learned potential PET-OMat, screening and relaxations of candidate slabs, 3 runs (at most 112 atoms): from 43 s (1 face) to 1.9 min (12 faces) on 16 vCPUs, summing to 3.5 min.", "r²SCAN relaxation in a fixed cell, 5 runs (cell with vacuum): from 12 s (15 atoms, 81 k-points, 5 steps) to 62 s (30 atoms, 45 k-points, 5 steps) on 16 vCPUs, summing to 3.3 min.", "r²SCAN single point, 4 runs: from 19 s (5 atoms, 14×14×14 k-mesh) to 82 s (5 atoms, 2,548 k-points) on 4 vCPUs (AMD EPYC), summing to 3.5 min.", "r²SCAN single point, 5 runs: from 32 s (20 atoms, 196 k-points, cell with vacuum) to 1.9 min (30 atoms, 100 k-points, cell with vacuum) on 16 vCPUs, summing to 6.3 min.", "Together these used 3.7 vCPU-hours.", "These runs were for 5 cuts of its faces together."]}}